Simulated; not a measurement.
{"formula": "NiMoO4", "space_group": "C2/m", "property": "relaxed structure and formation energy", "method": {"name": "r²SCAN+U (U = 2.4 eV on Ni and 2.7 eV on Mo)", "program": "dft", "known_error": "On oxides and halides with a U in our tests, it missed measured formation enthalpies by 0.03 eV per atom and volumes by 1% on average. Its competing phases and elements may have used any of our builds. Put on one zero, their energies agreed within 0.13 meV per atom in nine of ten, but about one magnetic run in fifty ended in another state."}, "notes": ["A learned potential took the relaxation's first steps, and DFT finished it. No distortion of lower symmetry was looked for, except any that an order of spins or orbitals brings, so the crystal may be unstable against one.", "The hull is built from a list of measured and predicted phases of these elements, in the same method. Most of those were relaxed by a learned potential and then loosely by DFT, which in a few left the potential's cell as it was.", "The energies of the metals with a U, and of O₂, F₂ and Cl₂, each have a shift that is fitted to measured formation enthalpies.", "A label such as Ni1 counts that element's sites, in the structure's order.", "The formation energy is relative to Ni's fitted energy, Mo's fitted energy and O₂'s fitted energy.", "In our tests on oxides of divalent Mn or Ni, the gap in r²SCAN with a U was mostly too narrow, by up to 1.8 eV.", "r²SCAN+U can choose the wrong magnetic order, or give one to a crystal that really has none."], "caution": "Some of these results are doubtful; see the notes after them.", "values": {"formation_energy_eV_per_atom": -1.739, "energy_above_hull_meV_per_atom": 0, "band_gap_eV": 3.13, "gap_is_direct": false, "least_direct_gap_eV": 3.2, "density_g_per_cm3": 4.92, "volume_Å3_per_atom": 12.3, "magnetic_order": "ferromagnetic", "kind_of_order_is_decided_in_this_method": false, "net_moment_μB_per_formula_unit": 2.0, "dimensions_of_bonding": 3, "is_polar": false, "nearest_neighbours_Å": {"Mo–O": 1.72, "Ni–O": 1.99}, "neighbours": {"Ni1 and Ni2": "6 O at 1.99 to 2.11 Å [NiO₆ octahedron, angles 78 to 97°]", "Mo1 and Mo2": "6 O (4 at 1.72 to 1.92 and 2 at 2.33 to 2.35 Å) [MoO₆ octahedron, uneven bonds, angles 70 to 105°]", "O1": "1 Mo at 1.89 Å and 3 Ni (1 at 2.05 and 2 at 2.10 Å)", "O2": "3 Mo (1 at 1.92 and 2 at 2.35 Å) and 1 Ni at 2.03 Å", "O3": "2 Mo at 1.90 and 2.33 Å and 2 Ni at 2.04 and 2.11 Å", "O4 and O5": "1 Mo at 1.72 Å and 1 Ni at 1.99 Å (Mo–O–Ni 172°)"}, "shortest_distances_of_other_pairs_Å": {"Ni–Ni": 2.98, "Ni–Mo": 3.17, "Mo–Mo": 3.33}, "lowest_mixture_of_other_formulas": [{"formula": "MoO3", "space_group": "P2_1/c", "share_of_atoms": 0.667, "formation_energy_eV_per_atom": -1.901, "structure_is_from": "the Materials Project"}, {"formula": "NiO", "space_group": "Fm-3m", "share_of_atoms": 0.333, "formation_energy_eV_per_atom": -1.234, "structure_is_from": "the Materials Project"}], "energy_above_that_mixture_meV_per_atom": -61}, "measured": ["Measured: band gap 2.2 eV.", "Measured: formation enthalpy -251.3 kcal/mol (298 K).", "Measured: formation enthalpy -251.3 kcal/mol, or -1.816 eV/atom (298 K).", "Measured: optical gap 2.81 eV (powder, UV-Vis diffuse reflectance).", "Measured: smallest direct gap 2.99 eV (single crystal, 295 K, optical absorption)."], "structure": {"cell": {"a": 9.611, "b": 8.794, "c": 7.649, "beta": 114.04}, "sites": [["Ni", "4g", 0, 0.1856, 0], ["Ni", "4i", 0.1852, 0, 0.3426], ["Mo", "4h", 0, 0.2188, 0.5], ["Mo", "4i", 0.2194, 0, 0.8619], ["O", "4i", 0.1504, 0, 0.0604], ["O", "4i", 0.1529, 0, 0.5888], ["O", "8j", 0.0012, 0.1514, 0.7368], ["O", "8j", 0.1559, 0.3381, 0.5793], ["O", "8j", 0.1612, 0.3443, 0.0783]], "relaxed_in": "r²SCAN+U (U = 2.4 eV on Ni and 2.7 eV on Mo)", "before_relaxation": {"source": "a calculated one from the Materials Project", "space_group": "C2/m", "cell": {"a": 9.548, "b": 8.739, "c": 7.627, "beta": 113.98}, "sites": [["Ni", "4g", 0, 0.1857, 0], ["Ni", "4i", 0.1857, 0, 0.3432], ["Mo", "4h", 0, 0.2196, 0.5], ["Mo", "4i", 0.2202, 0, 0.8625], ["O", "4i", 0.1501, 0, 0.0621], ["O", "4i", 0.1536, 0, 0.5884], ["O", "8j", 0.0003, 0.1515, 0.7378], ["O", "8j", 0.1565, 0.3397, 0.5797], ["O", "8j", 0.1597, 0.3436, 0.077]]}}, "notes_on_the_results": {"notes": ["Another state ties with parallel spins, which are shown by convention.", "Through its 6 O, Ni1 shares edges with 3 Ni and 2 Mo, and corners with 4 Mo. Through its 6 O, Ni2 shares edges with 2 Ni and 3 Mo, and corners with 4 Mo. Through its 6 O, Mo1 shares edges with 2 Ni and 3 Mo, and corners with 4 Ni. Through its 6 O, Mo2 shares edges with 3 Ni and 2 Mo, and corners with 4 Ni.", "The MoO₃ in the mixture lies 29 meV per atom below a measured form, which is in space group Pnma (COD 9014987).", "Another structure of this formula, one from the Materials Project in space group P2/c, lies 4 meV per atom below the crystal, which counts as a tie, and its volume is about 14% smaller.", "The relaxed crystal is itself among the listed phases, one from the Materials Project, and the Materials Project or the COD lists a sample in its space group.", "The magnetic order is undecided, since the lowest states are too close to rank with confidence.", "The gap depends on the order: in r²SCAN+U and on the same k-points, another state, with opposed spins and no net moment, has a gap that is 0.14 eV wider.", "Occupations of the d shells' natural orbitals, out of 1 for each spin, with U = 2.7 eV on Mo and 2.4 eV on Ni: Ni1, majority 1.00, 0.99 × 4 and minority 0.99 × 3, 0.14 × 2; Ni2, majority 1.00, 0.99 × 4 and minority 0.99 × 3, 0.14 × 2; Mo1, majority 0.41 × 2, 0.39 × 2, 0.38 and minority 0.40 × 2, 0.39, 0.38, 0.36; Mo2, majority 0.41 × 2, 0.39 × 2, 0.38 and minority 0.40 × 2, 0.39 × 2, 0.36.", "The band gap runs from the top of the valence bands at a point near k = (0, 0.47, 0) in the majority spin to the bottom of the conduction bands at the zone-boundary point k = (0.5, 0.5, 0) in the other. The least direct gap within one spin lies at a point near k = (0.49, 0.04, −0.09). Here k is in the reciprocal axes of the conventional cell."]}, "run_times": {"relaxation_and_ground_state": ["r²SCAN+U single point, 3 runs (spin-polarised): from 3 s (24 atoms, 36 k-points) to 4 s (96 atoms, 12 k-points, light settings) on one H100 GPU, summing to 11 s.", "r²SCAN+U single point, 7 runs (24 atoms, light settings): from 13 s (36 k-points) to 30 s (36 k-points, spin-polarised) on 4 vCPUs (AMD EPYC), summing to 2.3 min.", "r²SCAN+U single point, 24 runs (spin-polarised): from 5 s (24 atoms, 40 k-points, light settings) to 55 s (48 atoms, 72 k-points) on 16 vCPUs, summing to 8.2 min.", "r²SCAN+U relaxation (24 atoms, 36 k-points, spin-polarised, 7 steps): 4 s on one H100 GPU.", "r²SCAN+U single point with band energies, 2 runs (24 atoms, 144 k-points, spin-polarised): 28 s (bands at 71 k-points) and 68 s (bands at 79 k-points) on 16 vCPUs (AMD EPYC).", "r²SCAN+U single point with band energies (24 atoms, 144 k-points, bands at 34 k-points, spin-polarised): 65 s on 4 vCPUs (Intel Xeon 6975P-C).", "Together these used 2.8 vCPU-hours and 15 s of an H100."]}}